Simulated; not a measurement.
{"formula": "Sc5HfN4", "space_group": "C2/m", "property": "surface energy and work function", "of": {"face": "(2 0 -1)", "termination": "half a plane of Sc, with 2 N at 1.27 Å beneath it as cut"}, "method": {"name": "r²SCAN on a slab", "program": "dft", "known_error": "In our r²SCAN tests, work functions were 0.2 eV too low on average and up to 0.7 (37 faces of 16 crystals), and five elements' mean surface energies within 21% of measurement; compounds' are untested."}, "notes": ["The surface stress is rough: in our test on one face of a metal, it went from 0.8 to 1.9 N/m with the mesh and the thickness.", "The cut leaves half of one plane on each side, and a face that ends in a whole plane can have very different values.", "The cut breaks 45.0 Sc–Sc (3.09 to 3.43 Å), 15.0 Sc–N (2.25 to 2.28 Å) and 3.8 Sc–Hf (3.23 Å) bonds per nm², for the two new faces together.", "The slab is bare and stoichiometric. A learned potential (PET-OMat) chose its cut and starting positions, from which r²SCAN relaxed it. A reconstruction may have been missed, and no other thickness was tried.", "The values leave out spin–orbit coupling."], "structure": {"cell": {"a": 13.891, "b": 3.205, "c": 6.457, "beta": 103.43}, "sites": [["Sc", "2a", 0, 0, 0], ["Sc", "4i", 0.3327, 0, 0.6508], ["Sc", "4i", 0.3369, 0, 0.1838], ["Hf", "2c", 0, 0, 0.5], ["N", "4i", 0.1667, 0, 0.5859], ["N", "4i", 0.4998, 0, 0.2518]], "relaxed_in": "r²SCAN", "starting_structure": "a calculated one from the Alexandria database", "slab": {"atoms": 60, "thickness_A": 15.7, "surface_cell": {"a": 3.2, "b": 16.63, "gamma": 90.0}}}, "values": {"surface_energy_J_per_m2": 2.08, "work_function_eV": 3.48, "tensile_surface_stress_averaged_over_directions_N_per_m": 0.1, "outer_atoms_move_out_from_slab_middle_A": {"Sc": {"least": -0.27, "greatest": -0.05}}}, "ground_state": {"method": "r²SCAN", "program": "dft", "energy_above_hull_meV_per_atom": 55, "magnetic_order": "none"}, "run_times": {"this_property": ["The learned potential PET-OMat, first guess at the structure, which DFT may not use (10 atoms): 10 s on 4 vCPUs (AMD EPYC).", "The learned potential PET-OMat, screening and relaxations of candidate slabs, 3 runs (at most 112 atoms): from 40 s (1 face) to 3.8 min (17 faces) on 16 vCPUs, summing to 5.4 min.", "r²SCAN relaxation in a fixed cell (20 atoms, 72 k-points, cell with vacuum, 5 steps): 4 s on one H100 GPU.", "r²SCAN relaxation in a fixed cell, 3 runs (cell with vacuum, 6 steps): from 47 s (20 atoms, 72 k-points) to 2.3 min (60 atoms, 36 k-points) on 16 vCPUs, summing to 3.9 min.", "r²SCAN single point, 4 runs: from 81 s (20 atoms, 153 k-points, cell with vacuum) to 8.2 min (20 atoms, 748 k-points) on 4 vCPUs, summing to 13 min.", "r²SCAN single point, 3 runs (cell with vacuum): from 47 s (40 atoms, 68 k-points) to 1.7 min (60 atoms, 68 k-points) on 16 vCPUs (AMD EPYC), summing to 3.4 min.", "r²SCAN single point (10 atoms, 1,530 k-points): 97 s on 4 vCPUs (Intel Xeon 6975P-C).", "Together these used 4.4 vCPU-hours and 4 s of an H100.", "These runs were for 4 cuts of its faces together."]}}